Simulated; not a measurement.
{"formula": "BaTa(BF4)F6", "space_group": "P2/c", "property": "electric field gradients and quadrupole couplings", "method": {"name": "r²SCAN", "program": "dft", "known_error": "In our tests on 74 crystals, 83 quadrupole couplings of various elements lay typically 10% from the measured ones, and within 25% four times in five, though small ones can be far off."}, "notes": ["The gradients are for atoms at rest. Vzz is the tensor's principal value of largest size. A coupling is the size of eQVzz/h, for the isotope's tabulated quadrupole moment Q (Stone, IAEA, INDC(NDS)-0833, 2021). A site's number counts its element's sites in the structure's order.", "Spin–orbit coupling is left out, which can move the gradients at and beside Ta. In our tests it moved some heavy elements' by next to nothing, and Bi's in Bi₂Se₃ by over half.", "The remaining notes are on the crystal's structure and ground state.", "The gap of a halide in r²SCAN is typically 25 to 35% too narrow, by our tests.", "With spin–orbit coupling a gap in r²SCAN is usually too narrow, so it needn't be nearer the real one than the gap without."], "caution": "Some of these results are doubtful; see the notes after them.", "values": {"sites": {"Ba": {"Vzz_1e21_V_per_m2": -5.52, "asymmetry": 0.47, "isotope": "137Ba", "quadrupole_coupling_size_MHz": 31.5, "highest_NQR_line_MHz": 16.3}, "Ta": {"Vzz_1e21_V_per_m2": -8.29, "asymmetry": 0.14, "isotope": "181Ta", "quadrupole_coupling_size_MHz": 636, "highest_NQR_line_MHz": 136}, "B1": {"Vzz_1e21_V_per_m2": -0.103, "asymmetry": 0.99, "isotope": "11B", "quadrupole_coupling_size_MHz": 0.102, "highest_NQR_line_MHz": 0.058}, "B2": {"Vzz_1e21_V_per_m2": -0.046, "asymmetry": 0.57, "Vzz_axis": "at 36° to its shortest bond (to F)", "isotope": "11B", "quadrupole_coupling_size_MHz": 0.045, "highest_NQR_line_MHz": 0.024}, "F1": {"Vzz_1e21_V_per_m2": 14.9, "asymmetry": 0.05}, "F2": {"Vzz_1e21_V_per_m2": 5.41, "asymmetry": 0.15}, "F3": {"Vzz_1e21_V_per_m2": 14.6, "asymmetry": 0.08}, "F4": {"Vzz_1e21_V_per_m2": 5.13, "asymmetry": 0.05}, "F5": {"Vzz_1e21_V_per_m2": 5.33, "asymmetry": 0.3}, "F6": {"Vzz_1e21_V_per_m2": 5.29, "asymmetry": 0.05}, "F7": {"Vzz_1e21_V_per_m2": 3.04, "asymmetry": 0.06}, "F8": {"Vzz_1e21_V_per_m2": 15.0, "asymmetry": 0.06}, "F9": {"Vzz_1e21_V_per_m2": 15.2, "asymmetry": 0.01}, "F10": {"Vzz_1e21_V_per_m2": 5.18, "asymmetry": 0.15}}}, "structure": {"cell": {"a": 8.903, "b": 9.073, "c": 10.365, "beta": 91.16}, "sites": [["Ba", "4g", 0.2424, 0.1958, 0.0248], ["Ta", "4g", 0.26, 0.3157, 0.4523], ["B", "2e", 0, 0.9368, 0.25], ["B", "2f", 0.5, 0.948, 0.25], ["F", "4g", 0.0423, 0.0263, 0.1463], ["F", "4g", 0.0469, 0.3088, 0.4763], ["F", "4g", 0.1202, 0.1516, 0.7902], ["F", "4g", 0.2206, 0.3039, 0.2686], ["F", "4g", 0.2519, 0.4737, 0.9334], ["F", "4g", 0.2652, 0.1063, 0.467], ["F", "4g", 0.2943, 0.3458, 0.6283], ["F", "4g", 0.3817, 0.038, 0.2062], ["F", "4g", 0.452, 0.14, 0.8518], ["F", "4g", 0.4708, 0.3141, 0.4198]], "relaxed_in": "r²SCAN", "starting_structure": "a guess, made by putting other elements into another crystal's structure, and relaxing or resizing it with learned potentials"}, "ground_state": {"method": "r²SCAN", "program": "dft", "energy_above_hull_meV_per_atom": 0, "magnetic_order": "none"}, "notes_on_the_results": {"notes": ["By Löwdin's projections, B1's p orbital along the axis of Vzz holds 0.52 electrons, and the two across it 0.51 each on average; B2's p orbital along the axis of Vzz holds 0.51 electrons, and the two across it 0.51 each on average. These counts move charge from anions to cations, so they compare only between sites with like neighbours, and to about 0.03 electron. In our tests an imbalance of under 0.2 electron followed the gradient poorly.", "Where the asymmetry is near 1, Vzz's sign and axis say little.", "The remaining notes are on the crystal's structure and ground state.", "The crystal's relaxation began in space group P-1 with 52 atoms in the primitive cell, and ended within 0.03 Å of the higher symmetry of space group P2/c.", "The ground state's band edges weren't searched for again with spin–orbit coupling, so its gap with that may be too wide."]}, "run_times": {"this_property": ["r²SCAN single point with electric field gradients (52 atoms, 48 k-points): 30 s on 16 vCPUs (AMD EPYC).", "r²SCAN single point (52 atoms, 48 k-points): 51 s on 16 vCPUs (AMD EPYC).", "Together these used 22 vCPU-minutes."]}}